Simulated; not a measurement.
{"material": "amorphous SiO₂/largely crystalline HfO₂ with an oxide layer of Ba, at 3.6×10¹⁴ cations/cm²", "family": "thinner and thicker dipole layers between amorphous silica and largely crystalline hafnia", "design": {"dopant": "Ba", "codopant": null, "share": 50, "cations": 4}, "added_cations_1e14_per_cm2": {"Ba": 3.63}, "method": "Learned potentials made this structure. NEP89 quenched the two films, and PET-MAD relaxed them, and then, with every mass set to 25 u, melted the middle of the stack at 5000 K, held it at 3200 K for 4.5 ps, cooled it to 1400 K in 9 ps and then to 100 K, and relaxed it. r²SCAN at 500 eV (PAW, Γ point, dipole correction) then relaxed it for up to 12 steps, towards 0.12 eV/Å. Atoms tagged 0 stayed where the potentials put them, and those tagged 2 moved as one body. The undoped stacks' and crystalline oxides' values were calculated beforehand in the DFT code, with the same PAW files. A threshold shift is the vacuum step of a blank, which is the same stack with a layer of HfO₂, less this stack's. The blank's layer has as many cations as this one. What HSE06 adds to the blank is taken from a blank with eight. No cell was tested for whether bonds still join the silica to the hafnia.", "check_against_measurements": "At this dose the method failed its check. With La, Al and Y, mean shifts from the blank were 0.165 V off, where predicting no shift gives 0.166, though the three came out in the measured order. From the stack with no layer, which wasn't the check's zero, they were 0.05 V off. The measured values were interpolated or scaled from other doses, and the other elements and quantities are unchecked at this one. No measured shift was compared for Ba.", "limits": "There is no silicon channel, gate metal or fixed charge, and the layer was put at the interface by hand. The potentials have no explicit long-range electrostatics. PET-MAD's energies favour large dipoles more than r²SCAN's do, so it probably exaggerates differences between layers. The slab's free faces can set its gap. The melt's height is fixed by an assumed volume for each oxide, which the added thickness mostly repeats.", "note": "This is one small glass. Its step scatters from glass to glass by 0.6 to 1.2 V, depending on the layer, so only the mean of many is a prediction. A state's shares are as the DFT code divides it among the atoms, and another division would give other shares.", "zero_of_the_shifts": "The blank only adds HfO₂ to HfO₂, which should shift nothing, yet its vacuum step lies 0.21 ± 0.05 V from that of the stack with no layer, for an unknown cause. So the zero of these shifts is unsure by about that much, and those from the blank were mostly more negative than the measured ones.", "threshold_shift_of_all_cells_V": {"mean": -0.871, "standard_error": 0.087, "cells": 127, "mean_from_the_stack_with_no_layer": -0.658}, "r2SCAN": {"vacuum_step_hafnia_less_silica_eV": 0.386, "slab_gap_eV": 3.62, "highest_filled_state_shares": {"O": 0.95, "Si": 0.0, "Hf": 0.05, "Ba": 0.0}, "lowest_empty_state_shares": {"O": 0.71, "Si": 0.23, "Hf": 0.02, "Ba": 0.04}, "threshold_shift_V": -1.76, "largest_force_left_eV_per_angstrom": 0.111, "dopants": {"Ba": {"effective_coordination_number": 6.04, "oxygen_bond_angstrom": 2.699, "share_of_its_oxygens_on_Si": 0.4, "share_of_its_oxygens_on_Hf": 0.75}}, "Si_O_Si_bridges": 45, "oxygens_on_one_Si": 6, "O_O_bonds": 0}, "structure_from_the_learned_potentials": {"cell_angstrom": [10.5, 10.5, 28.0], "elements": "O O O O Si O Si O O O O O Si O O Si Si Si O Si Si O O O Si O Si O O Si O O O Si O O O O O Si Si O O Si O O O O O Si Si O O O O O O Si Si O Si O O O Si Si O O Si O O Si O Hf Hf O O O O O O O O O O O O Hf O O Hf Hf O O O Hf Hf O O Hf O Hf Hf O Hf Hf Hf Hf O O Hf O Hf O O O O O O O O O O Hf O O O O Hf Hf Hf Hf O O O O Hf O Hf O O Hf O O Ba Ba O O Ba O O Ba", "tags": "01001111001000010100011011110001001000001110110010001011111100011010110121211222221112211222122211121112112111222212111121112122211212222221211111111111", "positions_angstrom": [[7.958, 3.794, 7.602], [6.174, 8.642, 10.039], [5.118, 6.359, 5.301], [9.864, 5.05, 6.051], [2.886, 9.781, 9.434], [0.816, 2.791, 9.84], [3.163, 4.636, 10.866], [6.75, 10.204, 12.166], [9.252, 0.925, 7.753], [0.346, 1.408, 5.62], [4.707, 4.511, 11.47], [6.62, 9.999, 7.615], [1.799, 3.466, 8.564], [5.679, 4.941, 7.39], [5.818, 0.955, 5.442], [1.96, 7.449, 10.9], [1.825, 1.175, 6.297], [6.13, 8.782, 11.662], [1.164, 7.209, 6.508], [4.845, 2.131, 5.993], [5.746, 4.946, 5.758], [6.425, 3.779, 9.637], [6.358, 2.331, 11.708], [1.703, 10.051, 6.303], [1.011, 1.272, 10.475], [2.732, 9.867, 13.515], [7.976, 6.364, 11.784], [7.271, 4.887, 11.847], [5.318, 7.782, 7.631], [0.31, 5.913, 7.082], [3.46, 8.271, 5.956], [2.15, 7.413, 12.576], [8.858, 8.914, 8.782], [5.643, 9.071, 8.564], [4.676, 8.594, 12.298], [2.117, 8.838, 8.382], [7.311, 4.863, 5.293], [4.976, 3.59, 5.241], [1.847, 2.175, 7.585], [2.095, 8.552, 6.783], [9.539, 7.513, 9.388], [4.842, 9.832, 17.036], [7.827, 0.716, 10.03], [9.296, 1.217, 6.123], [9.255, 6.265, 12.748], [3.128, 3.844, 9.411], [4.357, 10.012, 8.882], [9.771, 6.56, 8.108], [8.432, 6.748, 10.284], [6.4, 3.652, 8.074], [5.002, 7.804, 6.031], [8.697, 2.614, 5.547], [0.419, 7.528, 10.341], [8.28, 0.032, 5.574], [10.355, 0.241, 10.006], [8.676, 1.473, 12.557], [2.814, 6.193, 10.378], [9.013, 0.06, 9.105], [7.468, 1.101, 11.602], [2.702, 8.863, 10.729], [6.719, 10.214, 5.978], [3.318, 1.574, 5.72], [5.481, 2.404, 7.503], [1.15, 1.141, 12.123], [1.224, 0.002, 13.398], [8.514, 4.124, 6.105], [2.384, 0.743, 9.811], [6.064, 8.851, 5.353], [6.167, 3.861, 11.199], [7.024, 7.576, 12.313], [1.253, 4.799, 7.815], [3.42, 8.407, 13.313], [6.263, 2.469, 20.935], [8.792, 9.536, 18.542], [7.728, 2.467, 22.328], [10.174, 7.717, 19.039], [10.068, 2.576, 17.0], [1.01, 5.97, 20.938], [1.011, 9.474, 20.935], [1.013, 2.473, 20.945], [8.986, 9.483, 20.737], [3.774, 7.723, 22.694], [7.708, 7.841, 18.508], [10.413, 9.613, 17.171], [2.407, 8.02, 18.155], [6.58, 4.215, 22.757], [3.737, 9.484, 20.739], [0.823, 0.974, 17.102], [7.588, 4.192, 19.044], [3.773, 4.221, 22.705], [5.15, 7.718, 21.228], [7.733, 5.966, 22.327], [7.616, 0.721, 19.017], [1.336, 7.722, 22.747], [8.989, 2.47, 20.746], [5.144, 0.72, 21.227], [6.179, 4.137, 17.567], [7.359, 2.472, 17.09], [10.308, 7.834, 15.398], [10.394, 0.723, 21.23], [4.87, 0.793, 19.151], [6.197, 0.803, 17.55], [3.725, 9.454, 18.62], [6.586, 7.718, 22.753], [3.524, 6.0, 18.513], [0.284, 7.124, 13.706], [7.733, 9.471, 22.324], [3.464, 2.478, 18.551], [10.201, 0.884, 18.979], [2.415, 0.591, 18.309], [2.483, 5.97, 22.324], [6.26, 9.469, 20.938], [2.481, 2.471, 22.332], [9.02, 4.222, 22.701], [2.095, 2.692, 16.919], [1.329, 0.72, 22.756], [0.904, 5.409, 14.327], [3.834, 7.554, 14.57], [2.001, 5.89, 17.003], [10.149, 4.11, 19.138], [9.02, 0.719, 22.702], [10.01, 5.832, 17.227], [2.366, 4.246, 18.911], [8.556, 6.02, 18.599], [6.577, 0.72, 22.753], [0.217, 9.267, 13.089], [3.771, 0.723, 22.701], [1.332, 4.224, 22.759], [10.398, 7.723, 21.225], [8.764, 2.479, 18.651], [0.636, 7.548, 17.246], [10.397, 4.219, 21.233], [7.598, 9.975, 16.807], [8.987, 5.972, 20.741], [9.025, 7.724, 22.694], [3.74, 5.968, 20.741], [2.482, 9.474, 22.322], [3.738, 2.475, 20.746], [5.145, 4.216, 21.232], [4.866, 2.465, 17.114], [6.261, 5.966, 20.942], [0.857, 4.247, 17.543], [4.774, 7.664, 19.058], [4.863, 4.213, 19.127], [10.385, 3.543, 12.875], [3.299, 4.996, 14.695], [7.346, 5.623, 16.967], [4.666, 5.516, 16.945], [6.068, 7.706, 16.339], [0.804, 0.751, 14.803], [2.205, 4.193, 12.035], [8.799, 10.247, 14.601]]}, "structure_after_r2SCAN": {"cell_angstrom": [10.5, 10.5, 28.0], "elements": "O O O O Si O Si O O O O O Si O O Si Si Si O Si Si O O O Si O Si O O Si O O O Si O O O O O Si Si O O Si O O O O O Si Si O O O O O O Si Si O Si O O O Si Si O O Si O O Si O Hf Hf O O O O O O O O O O O O Hf O O Hf Hf O O O Hf Hf O O Hf O Hf Hf O Hf Hf Hf Hf O O Hf O Hf O O O O O O O O O O Hf O O O O Hf Hf Hf Hf O O O O Hf O Hf O O Hf O O Ba Ba O O Ba O O Ba", "tags": "01001111001000010100011011110001001000001110110010001011111100011010110121211222221112211222122211121112112111222212111121112122211212222221211111111111", "positions_angstrom": [[7.958, 3.794, 7.602], [6.155, 8.633, 10.031], [5.118, 6.359, 5.301], [9.864, 5.05, 6.051], [2.874, 9.805, 9.426], [0.768, 2.822, 9.757], [3.083, 4.677, 10.873], [6.7, 10.238, 12.114], [9.252, 0.925, 7.753], [0.346, 1.408, 5.62], [4.622, 4.508, 11.466], [6.62, 9.999, 7.615], [1.799, 3.466, 8.564], [5.679, 4.941, 7.39], [5.818, 0.955, 5.442], [1.908, 7.472, 10.858], [1.825, 1.175, 6.297], [6.081, 8.804, 11.649], [1.164, 7.209, 6.508], [4.845, 2.131, 5.993], [5.746, 4.946, 5.758], [6.395, 3.8, 9.631], [6.279, 2.339, 11.667], [1.703, 10.051, 6.303], [0.972, 1.326, 10.404], [2.644, 9.995, 13.389], [7.911, 6.374, 11.76], [7.158, 4.928, 11.843], [5.318, 7.782, 7.631], [0.31, 5.913, 7.082], [3.46, 8.271, 5.956], [2.068, 7.442, 12.523], [8.858, 8.914, 8.782], [5.643, 9.071, 8.564], [4.624, 8.641, 12.283], [2.117, 8.838, 8.382], [7.311, 4.863, 5.293], [4.976, 3.59, 5.241], [1.847, 2.175, 7.585], [2.095, 8.552, 6.783], [9.495, 7.502, 9.385], [4.477, 10.441, 16.69], [7.778, 0.723, 9.973], [9.296, 1.217, 6.123], [9.21, 6.269, 12.687], [3.104, 3.848, 9.433], [4.357, 10.012, 8.882], [9.771, 6.56, 8.108], [8.362, 6.74, 10.249], [6.4, 3.652, 8.074], [5.002, 7.804, 6.031], [8.697, 2.614, 5.547], [0.368, 7.532, 10.322], [8.28, 0.032, 5.574], [10.334, 0.259, 9.98], [8.634, 1.524, 12.453], [2.779, 6.229, 10.331], [8.992, 0.058, 9.099], [7.41, 1.136, 11.536], [2.659, 8.89, 10.716], [6.719, 10.214, 5.978], [3.318, 1.574, 5.72], [5.481, 2.404, 7.503], [1.123, 1.272, 12.025], [1.125, 0.11, 13.253], [8.514, 4.124, 6.105], [2.352, 0.768, 9.756], [6.064, 8.851, 5.353], [6.087, 3.878, 11.188], [6.986, 7.61, 12.298], [1.253, 4.799, 7.815], [3.294, 8.513, 13.23], [5.886, 3.049, 20.61], [8.4, 10.105, 18.242], [7.351, 3.046, 22.003], [9.794, 8.318, 18.763], [9.738, 3.085, 16.615], [0.633, 6.549, 20.614], [0.634, 10.054, 20.61], [0.636, 3.052, 20.62], [8.609, 10.062, 20.413], [3.398, 8.303, 22.369], [7.346, 8.403, 18.206], [9.999, 10.136, 16.821], [2.043, 8.7, 17.861], [6.204, 4.794, 22.432], [3.361, 10.063, 20.414], [0.486, 1.485, 16.844], [7.235, 4.753, 18.759], [3.396, 4.801, 22.38], [4.774, 8.297, 20.904], [7.356, 6.546, 22.002], [7.249, 1.305, 18.68], [0.959, 8.302, 22.422], [8.612, 3.05, 20.421], [4.768, 1.299, 20.902], [5.859, 4.706, 17.288], [7.025, 3.064, 16.766], [10.121, 8.162, 15.124], [10.018, 1.302, 20.905], [4.536, 1.4, 18.803], [5.857, 1.391, 17.193], [3.4, 10.054, 18.307], [6.209, 8.297, 22.428], [3.187, 6.557, 18.232], [0.204, 7.179, 13.629], [7.356, 10.051, 21.999], [3.116, 3.058, 18.218], [9.842, 1.431, 18.644], [2.063, 1.184, 18.038], [2.106, 6.549, 21.999], [5.883, 10.048, 20.614], [2.104, 3.05, 22.008], [8.643, 4.801, 22.376], [1.761, 3.227, 16.526], [0.952, 1.299, 22.432], [0.694, 5.516, 14.503], [3.613, 7.698, 14.523], [1.676, 6.522, 16.809], [9.81, 4.641, 18.769], [8.643, 1.298, 22.378], [9.672, 6.417, 16.973], [2.001, 4.769, 18.538], [8.205, 6.579, 18.302], [6.2, 1.299, 22.428], [0.182, 9.357, 12.879], [3.394, 1.302, 22.376], [0.955, 4.803, 22.434], [10.021, 8.302, 20.9], [8.43, 3.053, 18.315], [0.312, 8.13, 17.041], [10.02, 4.799, 20.908], [7.243, 10.543, 16.488], [8.61, 6.552, 20.416], [8.648, 8.303, 22.37], [3.363, 6.547, 20.416], [2.105, 10.054, 21.998], [3.361, 3.054, 20.422], [4.768, 4.796, 20.908], [4.507, 3.084, 16.737], [5.885, 6.545, 20.617], [0.512, 4.828, 17.136], [4.42, 8.248, 18.719], [4.495, 4.766, 18.821], [10.325, 3.455, 13.194], [3.183, 5.046, 14.646], [7.027, 6.173, 16.656], [4.344, 6.055, 16.697], [5.698, 8.253, 16.11], [0.655, 0.964, 14.579], [2.078, 4.312, 12.032], [8.658, 10.237, 14.424]]}, "run_times": ["melt and quench of 2 cells with the learned potential PET-MAD, 64 runs (152 atoms): 2,449 to 5,325 s each on 4 vCPUs (AMD EPYC, Intel Xeon).", "r²SCAN relaxation, 127 runs (152 atoms): 85 to 1,193 s each on 16 vCPUs (AMD EPYC, Intel Xeon).", "HSE06 single point, 4 runs (152 atoms): 328 to 542 s each on 16 vCPUs (AMD EPYC)."]}